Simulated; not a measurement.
{"formula": "BaCuHgF6", "space_group": "C2", "property": "magnetic ground state among collinear orders", "method": {"name": "r²SCAN+U (U = 3 eV on Cu)", "program": "dft", "known_error": "It can choose the wrong order, or give one to a crystal that really has none, and on three antiferromagnets of divalent Cu in our tests, r²SCAN with a U made the strongest coupling 1.3 to 1.9 times the measured one. Its competing phases and elements may have used any of our builds. Put on one zero, their energies agreed within 0.13 meV per atom in nine of ten, but about one magnetic run in fifty ended in another state."}, "notes": ["The moments are spins alone, and a site's is that within a sphere whose radius is about 0.4 of its atom's shortest bond.", "A label such as F1 counts that element's sites, in the structure's order.", "The values with spin–orbit coupling rest on a further run, with no atom moved and the spins started along c. All the others leave it out.", "In our tests on five chlorides and bromides, the gap in r²SCAN with a U was up to 1.5 eV too narrow. We have tested no fluoride, whose gap may be several eV too narrow."], "caution": "Some of these results are doubtful; see the notes after them.", "structure": {"cell": {"a": 6.017, "b": 8.762, "c": 5.804, "beta": 96.8}, "sites": [["Ba", "2a", 0, 0, 0], ["Cu", "2b", 0, 0.298, 0.5], ["Hg", "2b", 0, 0.6754, 0.5], ["F", "4c", 0.1677, 0.4498, 0.6746], ["F", "4c", 0.1695, 0.1472, 0.6789], ["F", "4c", 0.2236, 0.7712, 0.7881]], "relaxed_in": "r²SCAN+U (U = 3 eV on Cu)", "starting_structure": "a calculated one from the Alexandria database"}, "values": {"magnetic_order": "ferromagnetic", "kind_of_order_is_decided_in_this_method": false, "net_moment_μB_per_formula_unit": 1.0, "magnetisation_T": 0.077, "site_moments_μB": {"Cu": 0.79, "F1": 0.05, "F2": 0.05}, "with_spin_orbit": {"sizes_of_spin_moments_μB": {"Cu": 0.79}, "net_spin_moment_μB_per_formula_unit": 1.0}, "without_it_on_the_same_k_points": {"sizes_of_spin_moments_μB": {"Cu": 0.79}, "net_spin_moment_μB_per_formula_unit": 1.0}, "list_of_orders": [{"order": "spins opposed in none of the Cu–Cu pairs at 5.31 Å and all at 5.80 Å", "energy_meV_per_magnetic_atom": -0.1}, {"order": "spins opposed in all of the Cu–Cu pairs at 5.31 Å and all at 5.80 Å", "energy_meV_per_magnetic_atom": -0.1}, {"order": "spins opposed in half of the Cu–Cu pairs at 5.31 Å and none at 5.80 Å", "energy_meV_per_magnetic_atom": -0.1}, {"order": "parallel spins", "energy_meV_per_magnetic_atom": 0}]}, "ground_state": {"method": "r²SCAN+U", "program": "dft", "energy_above_hull_meV_per_atom": 62}, "notes_on_the_results": {"notes": ["By their coarse meshes of k-points, the list's energies can be several meV off.", "The lowest orders that were compared lie within 1 meV per magnetic atom of each other, so in this method the crystal would order only below about 10 K, if at all, unless other pairs of spins couple more strongly.", "The magnetic order is undecided, since the lowest states are too close to rank with confidence. One of them has opposed spins and no net moment, and the values are for another.", "No state is clearly lower than this one, of those found from seven collinear starts. The list's distances and energies, per Cu, are from rougher runs with fewer k-points, on the structure relaxed from parallel spins. With the full k-points, and relaxed only where that promised a gain, the best other state lies 0.1 meV per Cu lower. That is so slight that parallel spins are shown by convention. The list leaves out further states, from 0.0 up.", "The electrons with a U may settle in several states, and this is the lowest that a search found in this cell."]}}